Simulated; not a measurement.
{"formula": "AgAuCl4", "space_group": "C2/c", "property": "refractive index and optical absorption", "method": {"name": "r²SCAN+rVV10 by independent particles, moved to HSE06's gap, without excitons, local fields, phonons or spin–orbit coupling", "program": "dft", "known_error": "In our tests on 54 crystals with direct gaps over 1.2 eV, it missed the refractive index measured below the gap by 3% on average, while Abbe numbers were about a quarter too high, and absorption near the edge was often only half the measured."}, "notes": ["The onsets share the error of HSE06's gap. In our one test on a compound with trivalent Cu, Ag or Au, the mixed-valent AgO, HSE06's gap was a few tenths of an eV narrower than the measured one, though it often overstates other metals' gaps between d levels.", "Coordinates of k are in the reciprocal axes of the conventional cell.", "The remaining notes are on the crystal's structure and ground state.", "r²SCAN+rVV10 puts Cu's and Ag's filled d levels too high, so such a compound's gap is typically 1 to 2 eV too narrow, and can close."], "caution": "Some of these results are doubtful; see the notes after them.", "structure": {"cell": {"a": 12.405, "b": 4.024, "c": 13.041, "beta": 117.84}, "sites": [["Ag", "4e", 0, 0.4836, 0.25], ["Au", "4a", 0, 0, 0], ["Cl", "8f", 0.1206, 0.016, 0.4087], ["Cl", "8f", 0.1404, 0.3197, 0.6502]], "relaxed_in": "r²SCAN+rVV10", "starting_structure": "a measured one from the Crystallography Open Database"}, "values": {"refractive_index_at_long_wavelengths": 2.18, "electronic_permittivity": 4.77, "refractive_index_at_589_nm": 2.46, "refractive_index_at_589_nm_by_polarisation": {"along b": 2.16, "at 51° from a": 2.38, "at 24° from c": 2.8}, "birefringence_at_long_wavelengths": 0.355, "birefringence_at_589_nm": 0.637, "abbe_number": null, "onset_of_direct_absorption_at_1_per_μm_eV": 2.19, "onset_above_band_gap_eV": 0.41, "onset_of_direct_absorption_at_10_per_μm_eV": 2.47, "direct_absorption_at_589_nm_per_μm": 0.28, "efficiency_of_an_ideal_solar_cell_0.5_μm_thick_by_direct_absorption_percent": 15.2}, "ground_state": {"method": "r²SCAN+rVV10", "program": "dft", "energy_above_hull_meV_per_atom": 0, "magnetic_order": "none"}, "notes_on_the_results": {"notes": ["Every transition is moved up by 1.07 eV, which makes the least direct gap 1.78 eV, as in HSE06. That is also its band gap.", "The transition across r²SCAN+rVV10's least direct gap, at the zone-boundary point k = (1, 0, 0), is forbidden or nearly so: its Kane energy 2|p|²/m is under 0.01 eV. The first transition at that point whose mean Kane energy is 1 eV or more lies 2.93 eV higher.", "Direct absorption that is under 1 per μm, but can still matter in a thick piece, begins at the least direct gap of 1.78 eV.", "Some polarisation reaches 1 per μm at 2.16 eV, and at 2.38 eV all of them do, a spread of 0.22 eV. The first polarisation lies at 18° from c and the last at 46° from a, 90° apart.", "Up to 9 eV, the mean ε₂, smoothed, has peaks of 2.2 at 2.6 eV, 4.9 at 3.4 eV, 2.8 at 4.6 eV and 4.3 at 6.1 eV.", "Light of 589 nm lies above the direct gap, so the index there is the real part of a complex one, which we haven't tested and which can change fast with the wavelength. The mean index rises by 0.0974 from 656 to 486 nm, for an Abbe number of 15.0, which doesn't count, since the crystal absorbs at or near those wavelengths.", "Sunlight (AM1.5G) offers 20.3 mA/cm² above the band gap of 1.78 eV, of which a film 500 nm thick on a mirror, with no reflection at its front, absorbs 11.3. With only the radiative loss of a perfect absorber with that gap, a film's efficiency would be 15.2%. That is as uncertain as the absorption near the edge.", "The shift exceeds the gap that it corrects, so the strength of the absorption near the edge is uncertain. Local fields would lower the index and the absorption most for light polarised perpendicular to its layers. In our tests on four layered semiconductors, that index less the one within the layers was 0.2 to 0.6 too high, so a large birefringence may be half the real one, and a small one many times too small or of the wrong sign. If p, d or f levels of Au form a band edge, spin–orbit coupling mixes them, which can brighten a weak or forbidden transition, though not one that parity forbids, and can shrink the spread between polarisations.", "Spin–orbit coupling, which is left out, widens the least direct gap by 0.05 eV, and may move the onsets by as much.", "In hindsight, the test on AgO probably shows no error of HSE06's."]}, "run_times": {"this_property": ["HSE06 single point with band energies (12 atoms, 64 k-points, bands at 4 k-points): 38 s on 16 vCPUs (AMD EPYC).", "r²SCAN+rVV10 single point with independent-particle optics, 2 runs (12 atoms, 135 k-points): 14 s (1 k-point for the optics, 19 empty bands) and 3.3 min (54 empty bands) on 16 vCPUs (AMD EPYC).", "Together these used 67 vCPU-minutes."]}}